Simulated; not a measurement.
{"formula": "Mg2IrGa6", "space_group": "P-3m1", "property": "Mössbauer parameters", "of": {"nucleus": "193Ir"}, "method": {"name": "r²SCAN", "program": "dft", "known_error": "These runs use's own PAW data, which differ from the ground state's."}, "notes": ["Spin–orbit coupling is left out, which can move the gradients at and beside Ir. In our tests it moved some heavy elements' by next to nothing, and Bi's in Bi₂Se₃ by over half."], "values": {"sites": {"Ir": {"isomer_shift_mm_per_s": -0.54, "quadrupole_splitting_mm_per_s": -1.94, "Vzz_1e21_V_per_m2": -12.6, "asymmetry": 0, "Vzz_axis": "along c"}}}, "structure": {"cell": {"a": 5.323, "c": 6.266}, "sites": [["Mg", "2d", "1/3", "2/3", 0.0732], ["Ir", "1a", 0, 0, 0], ["Ga", "6i", 0.1694, 0.8306, 0.6707]], "relaxed_in": "r²SCAN", "starting_structure": "a calculated one from the Alexandria database"}, "ground_state": {"method": "r²SCAN", "program": "dft", "energy_above_hull_meV_per_atom": 68, "magnetic_order": "none"}, "notes_on_the_results": {"notes": ["The parameters are for atoms at rest. Velocities are for the γ ray of 73 keV. The splitting has the sign of eQVzz, for the ground level's tabulated quadrupole moment Q of +751 mb (Stone, IAEA, INDC(NDS)-0833, 2021).", "By Löwdin's projections in the DFT code, Ir's d orbitals hold 8.27 electrons, and dxy + dx²−y² − (dxz + dyz)/2 − dz² is +0.15, with z along the axis of Vzz. These counts move charge from anions to cations, so they compare only between sites with like neighbours, and to about 0.03 electron. A positive imbalance makes Vzz more positive, but uneven p orbitals, which aren't counted, often outweigh it.", "The isomer shift is against Ir metal, from the density at the nucleus by a straight line that is fitted to the measured shifts of 7 sites. So few sites make the known error itself unsure, and five of them are complex ions, which we calculated in salts of our own choice."]}, "run_times": {"this_property": ["r²SCAN single point with electric field gradients (9 atoms, 3,159 k-points): 1.7 min on 4 vCPUs (Intel Xeon).", "r²SCAN single point with electric field gradients on a coarser k-mesh as a check (9 atoms, 1,152 k-points): 18 s on 4 vCPUs (Intel Xeon).", "r²SCAN single point (9 atoms, 800 k-points): 20 s on 4 vCPUs (AMD EPYC).", "Together these used 9.2 vCPU-minutes."]}}